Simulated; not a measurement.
{"formula": "Cs2RbCrH6", "space_group": "Fm-3m", "property": "relaxed structure and formation energy", "method": {"name": "r²SCAN", "program": "dft", "known_error": "On compounds other than oxides and halides in our tests, it missed measured formation enthalpies by 0.06 eV per atom and volumes by 1.6% on average. Its competing phases and elements may have used any of our builds. Put on one zero, their energies agreed within 0.13 meV per atom in nine of ten, but about one magnetic run in fifty ended in another state."}, "notes": ["A learned potential took the relaxation's first steps, and DFT finished it. No distortion of lower symmetry was looked for, except any that an order of spins or orbitals brings, so the crystal may be unstable against one.", "The hull is built from a list of measured and predicted phases of these elements, in the same method. Most of those were relaxed by a learned potential and then loosely by DFT, which in a few left the potential's cell as it was.", "In our tests the cohesive energies of 22 transition metals missed by 0.4 eV per atom on average, and a compound carries its elements' errors in proportion.", "The formation energy leaves out zero-point energy, which matters with so much hydrogen.", "The formation energy is relative to bcc Cs, bcc Rb, antiferromagnetic bcc Cr and H₂ molecules.", "Our list of phases has no other structure of this formula, so none was compared.", "Its gap is called direct or indirect in the zone of the magnetic cell, which is twice as large as the crystal's primitive cell and folds its bands.", "r²SCAN can choose the wrong magnetic order, or give one to a crystal that really has none."], "caution": "Some of these results are doubtful; see the notes after them.", "structure": {"cell": {"a": 9.056}, "sites": [["Cs", "8c", 0.25, 0.25, 0.25], ["Rb", "4a", 0, 0, 0], ["Cr", "4b", 0.5, 0.5, 0.5], ["H", "24e", 0.3059, 0, 0]], "relaxed_in": "r²SCAN", "before_relaxation": {"source": "a calculated one from the Alexandria database", "space_group": "Fm-3m", "cell": {"a": 9.058}, "sites": [["Cs", "8c", 0.25, 0.25, 0.25], ["Rb", "4a", 0, 0, 0], ["Cr", "4b", 0.5, 0.5, 0.5], ["H", "24e", 0.3057, 0, 0]]}}, "values": {"formation_energy_eV_per_atom": -0.296, "energy_above_hull_meV_per_atom": 0, "cohesive_energy_eV_per_atom": 2.26, "band_gap_eV": 3.27, "gap_is_direct": false, "least_direct_gap_eV": 3.29, "density_g_per_cm3": 3.66, "volume_Å3_per_atom": 18.57, "magnetic_order": "antiferromagnetic", "kind_of_order_is_decided_in_this_method": true, "net_moment_μB_per_formula_unit": 0.0, "dimensions_of_bonding": 3, "is_polar": false, "nearest_neighbours_Å": {"Cr–H": 1.76, "Rb–H": 2.77, "Cs–H": 3.24}, "neighbours": {"Cs": "12 H at 3.24 Å [distorted CsH₁₂ cuboctahedron]", "Rb": "6 H at 2.77 Å [RbH₆ octahedron]", "Cr": "6 H at 1.76 Å [CrH₆ octahedron]", "H": "1 Cr at 1.76 Å, 1 Rb at 2.77 Å and 4 Cs at 3.24 Å"}, "shortest_distances_of_other_pairs_Å": {"Cs–Rb": 3.92, "Cs–Cr": 3.92}, "lowest_mixture_of_other_formulas": [{"formula": "Cs3CrH6", "space_group": "Fm-3m", "share_of_atoms": 0.667, "formation_energy_eV_per_atom": -0.284, "structure_is_from": "Alexandria"}, {"formula": "Rb3CrH6", "space_group": "Fm-3m", "share_of_atoms": 0.333, "formation_energy_eV_per_atom": -0.279, "structure_is_from": "Alexandria"}], "energy_above_that_mixture_meV_per_atom": -13}, "notes_on_the_results": {"notes": ["The relaxed crystal is itself among the listed phases, one from OQMD.", "Without a U, the gap in r²SCAN of a compound with moments on an open d shell can be several times too narrow."]}, "run_times": {"relaxation_and_ground_state": ["The learned potential PET-OMat, first guess at the structure, which DFT may not use (10 atoms): 7 s on 4 vCPUs (AMD EPYC).", "r²SCAN single point, 6 runs: from 5 s (10 atoms, 4×4×4 k-mesh, light settings) to 13 s (20 atoms, 32 k-points, spin-polarised, light settings) on 4 vCPUs (Intel Xeon), summing to 58 s.", "r²SCAN single point (20 atoms, 108 k-points, spin-polarised): 12 s on 16 vCPUs (Intel Xeon).", "r²SCAN relaxation (10 atoms, 4×4×4 k-mesh, spin-polarised, 5 steps): 14 s on 4 vCPUs (Intel Xeon).", "r²SCAN single point with band energies, 2 runs (20 atoms, 108 k-points, spin-polarised): 13 s (bands at 20 k-points) and 19 s (bands at 40 k-points) on 16 vCPUs (Intel Xeon).", "Together these used 17 vCPU-minutes."]}}